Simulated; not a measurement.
{"formula": "Zn2InAl2", "space_group": "I4/mmm", "property": "Bader charges", "method": {"name": "r²SCAN, with Bader's analysis of the density", "program": "our DFT code", "known_error": "In our tests on over 100 crystals, our DFT code's and VASP's mean charges of an element differed by 0.01 e in the median, and by about 0.3 e at most, in perchlorates, where our DFT code's match a calculation with all the electrons."}, "notes": ["A Bader charge is not an oxidation state: in a salt it's usually smaller, and in an alloy it also counts how the atoms share the space.", "Our own script averages the atoms' charges, and gives any maximum of the density on a bond between two like atoms of a non-metal or metalloid to those atoms.", "Electrons between the atoms, as in an electride, count as an atom's unless the density has a maximum there."], "values": {"mean_charges_e": {"Zn": -0.93, "In": 0.35, "Al": 0.75}, "mean_basin_volumes_Å3": {"Zn": 20.4, "In": 22.8, "Al": 13.9}}, "structure": {"cell": {"a": 3.978, "c": 11.558}, "sites": [["Zn", "4e", 0, 0, 0.3953], ["In", "2a", 0, 0, 0], ["Al", "4d", 0, 0.5, 0.25]], "relaxed_in": "r²SCAN", "starting_structure": "a calculated one from the Open Quantum Materials Database"}, "ground_state": {"method": "r²SCAN", "program": "our DFT code", "energy_above_hull_meV_per_atom": 77, "magnetic_order": "none"}, "run_times": {"this_property": ["Our DFT code, r²SCAN single point with Bader charges (5 atoms, 972 k-points): 11 s on 4 vCPUs (AMD EPYC)."]}}